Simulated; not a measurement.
{"formula": "Sc2RhCuIn4", "space_group": "Amm2", "property": "relaxed structure and formation energy", "method": {"name": "r²SCAN", "program": "dft", "known_error": "On alloys and other crystals with few anions or none in our tests, it missed measured formation enthalpies by 0.05 eV per atom and volumes by 1.5% on average. Its competing phases and elements may have used any of our builds. Put on one zero, their energies agreed within 0.13 meV per atom in nine of ten, but about one magnetic run in fifty ended in another state."}, "notes": ["A learned potential took the relaxation's first steps, and DFT finished it. No distortion of lower symmetry was looked for, except any that an order of spins or orbitals brings, so the crystal may be unstable against one.", "The hull is built from a list of measured and predicted phases of these elements, in the same method. Most of those were relaxed by a learned potential and then loosely by DFT, which in a few left the potential's cell as it was.", "In our tests the cohesive energies of 22 transition metals missed by 0.4 eV per atom on average, and a compound carries its elements' errors in proportion.", "The states at the Fermi level are averaged over about 0.1 eV.", "A label such as Sc1 counts that element's sites, in the structure's order.", "The formation energy is relative to hcp Sc (ferromagnetic in r²SCAN, unlike the real metal; the moments lower that metal by about 40 meV per Sc atom), fcc Rh, fcc Cu and tetragonal In.", "Our list of phases has no other structure of this formula, so none was compared."], "values": {"formation_energy_eV_per_atom": -0.491, "energy_above_hull_meV_per_atom": 43, "cohesive_energy_eV_per_atom": 3.86, "band_gap_eV": 0.0, "states_at_fermi_level_per_eV_per_atom": 0.41, "unenhanced_sommerfeld_coefficient_mJ_per_K2_per_mol_of_atoms": 0.97, "density_g_per_cm3": 7.47, "volume_Å3_per_atom": 19.88, "magnetic_order": "none", "dimensions_of_bonding": 3, "is_polar": true, "nearest_neighbours_Å": {"Cu–In": 2.65, "Rh–In": 2.69, "Sc–Rh": 2.86, "Sc–Cu": 2.88}, "neighbours": {"Sc1": "3 Rh (1 at 2.86 and 2 at 3.08 Å) and 10 In (4 at 3.14, 2 at 3.33 and 4 at 3.36 Å)", "Sc2": "3 Cu (1 at 2.88 and 2 at 3.06 Å) and 10 In (4 at 3.11, 2 at 3.28 and 4 at 3.36 Å)", "Rh": "6 In (2 at 2.69 and 4 at 2.71 Å) and 3 Sc (1 at 2.86 and 2 at 3.08 Å)", "Cu": "6 In (2 at 2.65 and 4 at 2.69 Å) and 3 Sc (1 at 2.88 and 2 at 3.06 Å)", "In1": "1 Cu at 2.65 Å, 2 Rh at 2.71 Å, 4 In (1 at 2.89, 1 at 3.01 and 2 at 3.20 Å) and 5 Sc (2 at 3.11, 1 at 3.33 and 2 at 3.36 Å)", "In2": "1 Rh at 2.69 Å, 2 Cu at 2.69 Å, 4 In (1 at 2.89, 1 at 2.93 and 2 at 3.20 Å) and 5 Sc (2 at 3.14, 1 at 3.28 and 2 at 3.36 Å)"}, "shortest_distances_of_other_pairs_Å": {"Sc–Sc": 3.95}, "lowest_mixture_of_other_formulas": [{"formula": "Sc3Rh2In4", "space_group": "P-6", "share_of_atoms": 0.438, "formation_energy_eV_per_atom": -0.726, "structure_is_by_analogy": true}, {"formula": "ScRhIn5", "space_group": "P4/mmm", "share_of_atoms": 0.194, "formation_energy_eV_per_atom": -0.459, "structure_is_by_analogy": true}, {"formula": "ScCu4In", "space_group": "F-43m", "share_of_atoms": 0.188, "formation_energy_eV_per_atom": -0.3, "structure_is_from": "the Materials Project"}, {"formula": "ScIn3", "space_group": "Pm-3m", "share_of_atoms": 0.181, "formation_energy_eV_per_atom": -0.396, "structure_is_from": "the Materials Project"}], "energy_above_that_mixture_meV_per_atom": 43}, "structure": {"cell": {"a": 7.336, "b": 4.263, "c": 10.171}, "sites": [["Sc", "2a", 0, 0, 0], ["Sc", "2b", 0.5, 0, 0.143], ["Rh", "2a", 0, 0, 0.2811], ["Cu", "2b", 0.5, 0, 0.8595], ["In", "4c", 0.2054, 0, 0.7081], ["In", "4c", 0.3006, 0, 0.4322]], "relaxed_in": "r²SCAN", "before_relaxation": {"source": "a calculated one from the Open Quantum Materials Database", "space_group": "Amm2", "cell": {"a": 7.292, "b": 4.344, "c": 10.293}, "sites": [["Sc", "2a", 0, 0, 0], ["Sc", "2b", 0.5, 0, 0.1426], ["Rh", "2a", 0, 0, 0.2723], ["Cu", "2b", 0.5, 0, 0.8638], ["In", "4c", 0.208, 0, 0.7059], ["In", "4c", 0.2974, 0, 0.4308]]}}, "notes_on_the_results": {"notes": ["No lower state came from starting with parallel or opposed spins."]}, "run_times": {"relaxation_and_ground_state": ["The learned potential PET-MAD, first guess at the structure, which DFT may not use (8 atoms): 10 s on 4 vCPUs (AMD EPYC).", "r²SCAN single point, 8 runs (8 atoms): from 13 s (240 k-points, light settings) to 30 s (576 k-points) on 4 vCPUs (AMD EPYC), summing to 3.1 min.", "r²SCAN single point, 4 runs (16 atoms, spin-polarised, light settings): from 17 s (120 k-points) to 26 s (150 k-points) on 16 vCPUs (AMD EPYC), summing to 92 s.", "r²SCAN relaxation (8 atoms, 240 k-points, 6 steps): 17 s on 16 vCPUs (AMD EPYC).", "r²SCAN single point with band energies (8 atoms, 288 k-points, bands at 244 k-points): 15 s on 16 vCPUs (AMD EPYC).", "Together these used 46 vCPU-minutes."]}}